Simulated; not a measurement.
{"formula": "Ni5Al", "space_group": "Cmmm", "property": "plasma frequency and Fermi velocity", "method": {"name": "r²SCAN", "program": "The DFT code and BoltzTraP2 26.3.1", "known_error": "In our tests on 28 metals, its plasma frequencies missed the measured ones by 13% in the median and were mostly too high, most of all in the magnets Fe and FeSn, at 1.7 and 2.6 times the measured."}, "notes": ["BoltzTraP2 interpolated the bands from 516 irreducible k-points. The sums over the Fermi surface are at 300 K, without spin–orbit coupling. The plasma frequency is Drude's, unscreened. All electrons are taken to have one mean free path λ, which isn't calculated. Correlations that make electrons heavier are left out.", "These are the figures of the magnetic order that is given, and can change much with that order.", "The remaining notes are on the crystal's structure and ground state.", "r²SCAN can give a metal moments that are too large, or that the real one lacks, and can choose the wrong order."], "caution": "The crystal's structure or ground state is in some doubt; see the notes after the results.", "values": {"plasma_frequency_eV": 4.73, "rms_fermi_velocity_1e5_m_per_s": 3.91, "resistivity_times_mean_free_path_1e-16_ohm_m2": 10.5, "lowest_plasma_frequency_eV": 4.38, "highest_plasma_frequency_eV": 5.09, "resistivity_times_mean_free_path_along_best_axis_1e-16_ohm_m2": 9.39, "resistivity_times_mean_free_path_along_worst_axis_1e-16_ohm_m2": 13.0, "spin_polarisation_of_current_percent": 56}, "structure": {"cell": {"a": 3.527, "b": 10.493, "c": 3.506}, "sites": [["Ni", "2a", 0, 0, 0], ["Ni", "4i", 0, 0.3309, 0], ["Ni", "4j", 0, 0.1672, 0.5], ["Al", "2c", 0.5, 0, 0.5]], "relaxed_in": "r²SCAN", "starting_structure": "a calculated one from the Alexandria database"}, "ground_state": {"method": "r²SCAN", "program": "dft", "energy_above_hull_meV_per_atom": 17, "magnetic_order": "ferromagnetic"}, "notes_on_the_results": {"notes": ["The plasma frequency is 5.09 eV along c, 4.70 along a and 4.38 along b, with a root mean square of 4.73.", "The resistivity times λ is 9.39 × 10⁻¹⁶ Ω m² along c, 9.81 along a and 13.0 along b, with a harmonic mean of 10.5.", "The mean plasma frequency is 4.18 eV for the majority spin and 2.22 eV for the minority spin, which add in squares. In these sums the two spins have 0.17 and 0.43 states per eV and atom, with root-mean-square velocities of 6.44 and 2.17 × 10⁵ m/s. With one relaxation time, the current's spin polarisation is 56%, in favour of the majority spin.", "The remaining notes are on the crystal's structure and ground state.", "Learned potentials relaxed some other structures of this formula and put them higher, and DFT didn't calculate them, so one may still be lower."]}, "run_times": {"this_property": ["r²SCAN single point with band energies, 3 runs (6 atoms, 1,344 k-points, spin-polarised): from 13 s (bands at 320 k-points) to 24 s (bands at 516 k-points) on 16 vCPUs (AMD EPYC), summing to 52 s.", "BoltzTraP2, band interpolation and Boltzmann transport, 2 runs (6 atoms): 24 s (13 bands, 216 irreducible k-points) and 27 s (14 bands, 516 irreducible k-points) on 4 vCPUs (AMD EPYC).", "Together these used 17 vCPU-minutes."]}}